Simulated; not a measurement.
{"formula": "La4Sn2O", "space_group": "I4/mmm", "property": "magnetic ground state among collinear orders", "method": {"name": "r²SCAN", "program": "dft", "known_error": "On metals with no moment on V to Ni or in an f shell in our tests, it told rightly whether a magnet has a net moment or is an antiferromagnet in 4 of 7, gave moments to 7 of 18 that have no magnetic order, and made weak magnets' moments several times too large. Its competing phases and elements may have used one too. Put on one zero, their energies agreed within 0.13 meV per atom in nine of ten, but about one magnetic run in fifty ended in another state."}, "notes": ["The moments are spins alone, and a site's is that within a sphere whose radius is about 0.4 of its atom's shortest bond.", "A label such as La1 counts that element's sites, in the structure's order.", "The values with spin–orbit coupling rest on a further run, with no atom moved and the spins started along c. All the others leave it out.", "The polarisation is averaged over about 0.1 eV.", "r²SCAN can give a metal moments that are too large, or that the real one lacks, and can choose the wrong order."], "caution": "Some of these results are doubtful; see the notes after them.", "values": {"magnetic_order": "ferromagnetic", "kind_of_order_is_decided_in_this_method": true, "net_moment_μB_per_formula_unit": 1.54, "magnetisation_T": 0.085, "site_moments_μB": {"La1": 0.06, "La2": 0.19, "Sn": -0.05}, "spin_polarisation_at_fermi_level_percent": 47, "with_spin_orbit": {"sizes_of_spin_moments_μB": {"La": {"from": 0.07, "to": 0.19}}, "net_spin_moment_μB_per_formula_unit": 1.55}, "without_it_on_the_same_k_points": {"sizes_of_spin_moments_μB": {"La": {"from": 0.07, "to": 0.19}}, "net_spin_moment_μB_per_formula_unit": 1.56}, "list_of_orders": [{"order": "parallel spins", "energy_meV_per_magnetic_atom": 0}, {"order": "spins opposed in all of the La2–La2 pairs at 6.32 Å", "energy_meV_per_magnetic_atom": 28}, {"order": "no moments", "energy_meV_per_magnetic_atom": 51}]}, "structure": {"cell": {"a": 4.851, "c": 17.877}, "sites": [["La", "4c", 0, 0.5, 0], ["La", "4e", 0, 0, 0.1767], ["Sn", "4e", 0, 0, 0.3624], ["O", "2a", 0, 0, 0]], "relaxed_in": "r²SCAN", "starting_structure": "a calculated one from the Alexandria database"}, "ground_state": {"method": "r²SCAN", "program": "dft", "energy_above_hull_meV_per_atom": 34}, "notes_on_the_results": {"notes": ["By their coarse meshes of k-points, the list's energies can be several meV off.", "The pairs that O bridges at over 140° are La–O–La at 6.32 Å (180°).", "This is the lowest state found from nine collinear starts. The list's distances and energies, per magnetic atom, are from rougher runs with fewer k-points, on the structure relaxed from parallel spins. With the two compared states relaxed and with the full k-points, the best other state lies 25 meV per magnetic atom higher. Most of the moment lies outside the spheres of the atoms that count as magnetic, so these energies aren't couplings between those atoms' spins. The atoms that count as magnetic here are half of the La."]}}